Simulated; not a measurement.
{"material": "amorphous Hf₅₄Ti₄₆ oxide", "family": "amorphous high-κ oxides", "design": {"base": "Hf", "second": "Ti", "second_percent": 46, "third": null, "third_percent": 0, "fourth": null, "fourth_percent": 0, "nitrogen": 0}, "nominal_atomic_percent": {"Hf": 18.0, "O": 66.67, "Ti": 15.33}, "method": "One cell of this glass, which learned potentials quenched from the melt and DFT then relaxed. One cell's values scatter about the glass's. Springs kept the hot anions from pairing. So fast a quench leaves more disorder than a real glass has, and the composition may really crystallise or unmix. VASP then calculated the cells in r²SCAN+rVV10 at one k-point, without spin. A cell counts as relaxed if no force is over 0.15 eV/Å. A learned potential proposes how the ions follow a strain or a field, and directions in which it slides are pinned. That can leave one cell's modulus a fifth too high. The moduli are Voigt's averages, an upper bound. Neighbours are counted within 1.32 times the cation's usual distance to its three nearest anions, and their means are over the cations. The mean bond length averages each kind of bond's median. The formation energy is from the elements' crystals and molecules, whose runs had their own cutoff and k-meshes, with no correction. The electrons' responses are plain r²SCAN's. The spectrum is of independent electrons on a finer mesh, with the empty bands raised by HSE06's shift. Tauc's line is fitted where α is 30,000 to 200,000 per cm, and no gap is given where it ends well below the cells' lowest transitions. The index is at 633 nm, from ε∞ in a finite field, with that spectrum's dispersion.", "check_against_measurements": {"summary": "Against measurements on dense films and bulk glasses of oxides and oxynitrides, this method's mean error, and its root-mean-square error in a change, were: density 1% low and 5% (45 cases); Young's modulus 18% low and 21% (29 cases); index 1% high and 3% (34 cases); dielectric constant κ 3% low and 37% (76 cases); Tauc gap 13% low and 23% (31 cases, and 1 with no value). Over amorphous materials of all sorts, they were 1% high and 2% for 50 bond lengths, and 1% high and 13% for 53 coordination numbers. No formation energy or thermal conductivity was compared.", "properties": {"density": {"bar": "met", "least_change_taken_as_resolved": "12%"}, "Young's modulus": {"bar": "missed, with an error in a change of 21% (23% among films), against a bar of 11% and 64% for predicting no change", "least_change_taken_as_resolved": "26%"}, "refractive index": {"bar": "missed, with an error in a change of 4.1% among films, against a bar of 3.5% and 19% for predicting no change", "least_change_taken_as_resolved": "7%"}, "dielectric constant κ": {"bar": "missed, with an error in a change of 37% (45% among films), against a bar of 15% and 90% for predicting no change", "least_change_taken_as_resolved": "57%"}, "Tauc gap": {"bar": "missed, with an error in a change of 23%, against a bar of 9% and 39% for predicting no change", "least_change_taken_as_resolved": "26%"}, "mean bond length": {"bar": "missed, with an error in a change of 2.7% among films, against a bar of 2% and 22% for predicting no change", "least_change_taken_as_resolved": "4%"}, "mean coordination number": {"bar": "missed, with an error in a change of 13% (15% among films), against a bar of 10% and 69% for predicting no change", "least_change_taken_as_resolved": "17%"}}}, "atoms_in_the_cell": {"Hf": 18, "O": 68, "Ti": 16}, "density_g_per_cm3": 7.001, "youngs_modulus_gpa": 138.788, "mean_coordination": 6.029, "mean_bond_length_angstrom": 2.028, "formation_energy_ev_per_atom": -3.528, "static_dielectric_constant": 22.725, "refractive_index": 2.241, "tauc_gap_ev": 4.162, "bulk_modulus_gpa": 128.191, "shear_modulus_gpa": 52.589, "electronic_dielectric_constant": 4.802, "hse06_gap_between_levels_at_gamma_ev": 4.316, "failures": [], "structure_from_the_learned_potential": {"cubic_cell_side_angstrom": 10.647, "positions_angstrom": {"Hf": [[9.125, 1.848, 3.851], [1.828, 2.731, 3.075], [5.046, 9.772, 9.026], [1.999, 7.224, 9.734], [3.767, 8.146, 6.52], [3.58, 0.143, 4.182], [8.22, 2.524, 8.855], [5.8, 2.426, 3.369], [9.151, 6.103, 10.043], [7.202, 7.99, 6.874], [0.664, 10.048, 5.12], [8.957, 7.119, 4.117], [1.977, 0.338, 7.883], [6.626, 9.447, 3.893], [9.715, 9.771, 9.659], [4.183, 4.893, 0.909], [3.921, 8.121, 2.358], [2.955, 3.574, 8.844]], "O": [[0.236, 9.648, 7.042], [3.171, 9.273, 8.368], [1.142, 3.172, 9.659], [9.345, 1.976, 10.602], [2.393, 7.081, 3.174], [9.329, 4.921, 1.073], [4.128, 3.045, 10.512], [0.124, 5.316, 5.912], [8.783, 8.053, 10.414], [7.921, 0.211, 3.099], [8.239, 8.285, 2.539], [7.513, 1.66, 7.031], [5.711, 4.063, 2.116], [6.099, 0.772, 9.224], [7.995, 5.497, 3.374], [5.836, 8.931, 2.056], [0.513, 6.371, 0.253], [1.217, 7.871, 5.429], [5.47, 5.367, 9.974], [3.775, 2.119, 3.37], [7.038, 2.588, 10.56], [2.188, 7.147, 7.656], [8.003, 2.878, 2.371], [2.384, 4.567, 1.929], [8.28, 10.238, 0.586], [9.652, 0.599, 5.344], [2.879, 5.417, 9.947], [7.339, 6.281, 0.722], [3.413, 6.277, 5.492], [5.967, 1.239, 1.632], [0.049, 6.016, 3.281], [1.959, 1.419, 1.336], [2.729, 10.058, 5.929], [2.111, 3.968, 7.038], [7.401, 2.497, 4.676], [7.706, 4.938, 6.046], [0.351, 3.3, 1.724], [5.372, 6.915, 7.22], [4.431, 8.783, 4.379], [1.095, 0.374, 9.783], [3.024, 9.997, 2.429], [9.644, 3.309, 6.928], [8.307, 9.276, 8.097], [10.207, 8.998, 3.784], [9.945, 0.996, 2.183], [0.488, 8.439, 9.093], [7.705, 6.414, 8.281], [0.245, 9.546, 0.969], [7.566, 9.779, 5.737], [6.006, 8.411, 10.026], [5.424, 9.294, 7.104], [10.358, 6.285, 8.319], [1.134, 1.575, 6.564], [5.538, 0.536, 4.297], [9.393, 0.816, 8.489], [8.986, 4.353, 9.007], [3.95, 0.149, 10.564], [2.242, 4.195, 4.582], [3.337, 1.662, 8.262], [9.241, 7.341, 6.187], [5.169, 3.587, 5.231], [7.067, 7.604, 4.801], [1.61, 0.831, 4.021], [2.855, 8.385, 0.481], [6.626, 3.676, 8.055], [4.761, 6.532, 1.708], [4.345, 4.572, 7.626], [0.087, 2.965, 4.278]], "Ti": [[0.517, 5.191, 1.681], [7.13, 8.117, 0.774], [3.619, 4.523, 5.922], [0.381, 7.684, 7.228], [9.55, 9.773, 2.164], [5.295, 1.65, 10.615], [1.641, 6.26, 4.507], [0.52, 2.107, 0.25], [9.292, 5.204, 7.105], [6.812, 3.392, 6.197], [2.292, 10.346, 0.685], [0.613, 3.315, 6.076], [5.973, 5.462, 8.353], [8.573, 0.174, 6.871], [7.972, 1.4, 1.166], [7.584, 4.766, 1.883]]}}, "structure_relaxed_by_dft": {"cubic_cell_side_angstrom": 10.631, "positions_angstrom": {"Hf": [[9.105, 1.85, 3.853], [1.816, 2.714, 3.058], [5.045, 9.77, 8.995], [2.006, 7.212, 9.709], [3.758, 8.14, 6.499], [3.578, 0.152, 4.179], [8.191, 2.514, 8.844], [5.777, 2.427, 3.375], [9.136, 6.091, 10.032], [7.196, 7.97, 6.864], [0.664, 10.048, 5.129], [8.941, 7.12, 4.103], [1.984, 0.331, 7.875], [6.609, 9.433, 3.889], [9.701, 9.755, 9.639], [4.172, 4.879, 0.916], [3.913, 8.107, 2.346], [2.975, 3.577, 8.826]], "O": [[0.248, 9.633, 7.057], [3.171, 9.235, 8.351], [1.153, 3.179, 9.629], [9.332, 1.969, 10.577], [2.376, 7.072, 3.156], [9.313, 4.921, 1.082], [4.116, 3.03, 10.506], [0.138, 5.313, 5.91], [8.785, 8.044, 10.417], [7.921, 0.214, 3.1], [8.231, 8.28, 2.537], [7.489, 1.658, 7.009], [5.699, 4.047, 2.111], [6.116, 0.775, 9.213], [7.975, 5.49, 3.374], [5.83, 8.93, 2.042], [0.522, 6.341, 0.235], [1.216, 7.873, 5.418], [5.457, 5.35, 9.962], [3.761, 2.111, 3.364], [7.026, 2.596, 10.561], [2.172, 7.124, 7.636], [8.003, 2.869, 2.364], [2.379, 4.554, 1.924], [8.285, 10.228, 0.589], [9.636, 0.608, 5.35], [2.888, 5.408, 9.928], [7.323, 6.276, 0.72], [3.396, 6.279, 5.494], [5.961, 1.233, 1.638], [0.031, 6.017, 3.29], [1.949, 1.414, 1.328], [2.727, 10.049, 5.93], [2.124, 3.949, 7.017], [7.391, 2.535, 4.666], [7.657, 4.942, 6.079], [0.352, 3.297, 1.705], [5.361, 6.916, 7.225], [4.426, 8.778, 4.366], [1.081, 0.374, 9.756], [3.042, 10.0, 2.413], [9.63, 3.306, 6.91], [8.309, 9.253, 8.084], [10.184, 9.001, 3.795], [9.939, 0.999, 2.19], [0.48, 8.405, 9.094], [7.704, 6.404, 8.283], [0.285, 9.542, 0.987], [7.564, 9.752, 5.723], [6.012, 8.408, 9.992], [5.422, 9.288, 7.072], [10.337, 6.273, 8.305], [1.136, 1.56, 6.544], [5.543, 0.542, 4.287], [9.363, 0.812, 8.467], [8.967, 4.341, 8.998], [3.943, 0.145, 10.53], [2.234, 4.201, 4.563], [3.351, 1.656, 8.246], [9.223, 7.313, 6.179], [5.138, 3.554, 5.226], [7.049, 7.586, 4.797], [1.606, 0.817, 4.005], [2.856, 8.368, 0.478], [6.605, 3.654, 8.064], [4.765, 6.514, 1.722], [4.351, 4.567, 7.602], [0.092, 2.954, 4.269]], "Ti": [[0.508, 5.191, 1.678], [7.119, 8.113, 0.773], [3.603, 4.518, 5.905], [0.376, 7.665, 7.219], [9.547, 9.766, 2.17], [5.277, 1.632, 10.607], [1.629, 6.254, 4.505], [0.519, 2.111, 0.228], [9.273, 5.198, 7.094], [6.774, 3.379, 6.198], [2.271, 10.318, 0.699], [0.616, 3.303, 6.06], [5.972, 5.457, 8.341], [8.556, 0.177, 6.856], [7.949, 1.405, 1.166], [7.562, 4.762, 1.88]]}}, "run_times": ["melt and quench on the learned potential PET-MAD-S 1.6, 4 runs (99 atoms): 3,570 to 4,562 s each on 4 vCPUs (Intel Xeon).", "r²SCAN+rVV10 relaxation in VASP, 6 runs (99 to 102 atoms): 502 to 2,725 s each on 16 vCPUs (AMD EPYC, Intel Xeon).", "r²SCAN response to a field in VASP, 4 runs (99 to 102 atoms): 987 to 1,456 s each on 16 vCPUs (AMD EPYC, Intel Xeon).", "r²SCAN+rVV10 force constants in VASP, 4 runs (99 to 102 atoms): 640 to 783 s each on 16 vCPUs (AMD EPYC, Intel Xeon).", "r²SCAN+rVV10 elastic constants in VASP, 6 runs (99 to 102 atoms): 1,094 to 4,251 s each on 16 vCPUs (AMD EPYC, Intel Xeon).", "HSE06 levels in VASP, 4 runs (99 to 102 atoms): 226 to 392 s each on 16 vCPUs (AMD EPYC, Intel Xeon).", "r²SCAN optical spectrum in VASP, 4 runs (99 to 102 atoms): 755 to 1,059 s each on 16 vCPUs (AMD EPYC, Intel Xeon).", "melt and quench on the learned potential PET-MAD-S 1.6 (with VASP's single points, to correct its pressure), 2 runs (102 atoms): 7,963 to 8,216 s each on 4 vCPUs (AMD EPYC)."]}